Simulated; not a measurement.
{"formula": "Sr3SiO", "space_group": "Pnma", "property": "surface energy and band edges", "of": {"face": "(1 0 0)", "termination": "2 Sr, with Si at 1.45 Å beneath it as cut"}, "method": {"name": "r²SCAN+rVV10 on a slab, with HSE06 for the band edges that are marked so", "program": "dft", "known_error": "In our tests on ten faces, ionisation energies were on average 0.4 eV off in HSE06 and 0.8 in r²SCAN, and up to 1.1 and 1.7 too low (MgO), and seven faces' affinities 0.3 and 0.4 eV off on average, and up to 0.9 and 1.2; the surface energy is untested."}, "notes": ["The band edges are the crystal's own, and leave out the face's states in the gap.", "The cut breaks 8.4 Sr–Si (3.39 to 3.47 Å) and 5.6 Sr–O (2.54 Å) bonds per nm², besides 2.8 Sr–Si (3.76 Å) contacts, for the two new faces together.", "The slab is bare and stoichiometric. A learned potential (PET-OMat) chose its cut and starting positions, from which r²SCAN+rVV10 relaxed it, with its middle held. A reconstruction may have been missed."], "caution": "The crystal's structure or ground state is in some doubt; see the notes after the results.", "structure": {"cell": {"a": 7.099, "b": 10.044, "c": 7.103}, "sites": [["Sr", "4c", 0.0069, 0.25, 0.0559], ["Sr", "8d", 0.2235, 0.0289, 0.7233], ["Si", "4c", 0.4811, 0.25, -0.004], ["O", "4a", 0, 0, 0]], "relaxed_in": "r²SCAN+rVV10", "starting_structure": "a measured one from the Crystallography Open Database", "slab": {"atoms": 60, "thickness_A": 21.3, "surface_cell": {"a": 7.1, "b": 10.04, "gamma": 90.0}}}, "values": {"surface_energy_J_per_m2": 0.76, "ionisation_energy_eV": 1.83, "electron_affinity_eV": 1.35, "ionisation_energy_hse06_eV": 1.75, "electron_affinity_hse06_eV": 1.05, "gap_at_face_eV": 0.11, "empty_surface_states_below_conduction_bottom_eV": 0.37, "tensile_surface_stress_averaged_over_directions_N_per_m": 0.8, "outer_atoms_move_out_from_slab_middle_A": {"Sr": -0.28}}, "ground_state": {"method": "r²SCAN+rVV10", "program": "dft", "energy_above_hull_meV_per_atom": 0, "magnetic_order": "none"}, "notes_on_the_results": {"notes": ["The remaining notes are on the crystal's structure and ground state.", "In r²SCAN+rVV10, a gap as narrow as this crystal's is often half the real one, or less."]}, "run_times": {"this_property": ["The learned potential PET-OMat, first guess at the structure, which DFT may not use (20 atoms): 10 s on 4 vCPUs (AMD EPYC).", "The learned potential PET-OMat, screening and relaxations of candidate slabs, 3 runs (at most 128 atoms): from 53 s (1 face) to 4.7 min (12 faces) on 16 vCPUs (Intel Xeon), summing to 6.4 min.", "r²SCAN+rVV10 relaxation in a fixed cell, 6 runs (cell with vacuum): from 3.8 min (40 atoms, 12 k-points, 7 steps) to 28 min (80 atoms, 18 k-points, 3 steps) on 16 vCPUs (AMD EPYC), summing to 71 min.", "r²SCAN+rVV10 relaxation in a fixed cell (120 atoms, 18 k-points, cell with vacuum, 8 steps): 82 min on 32 vCPUs (AMD EPYC).", "r²SCAN+rVV10 single point, 17 runs: from 7 s (20 atoms, 60 k-points) to 20 min (80 atoms, 32 k-points, cell with vacuum) on 16 vCPUs (AMD EPYC), summing to 47 min.", "r²SCAN+rVV10 single point, 2 runs (120 atoms, 32 k-points, cell with vacuum): 25 to 26 min each on 32 vCPUs (AMD EPYC).", "r²SCAN+rVV10 single point with band energies, 2 runs (60 atoms, 12 k-points, bands at 14 k-points, cell with vacuum): 4.3 to 5.0 min each on 16 vCPUs (AMD EPYC).", "r²SCAN+rVV10 single point with band energies (20 atoms, 32 k-points, bands at 1 k-point): 17 s on 4 vCPUs (AMD EPYC).", "HSE06 single point, 2 runs: 54 s (20 atoms, 32 k-points) and 91 min (80 atoms, 6 k-points, cell with vacuum) on 32 vCPUs (AMD EPYC).", "HSE06 single point, 2 runs (40 atoms, 6 k-points, cell with vacuum): 14 to 18 min each on 16 vCPUs (AMD EPYC).", "Together these used 165 vCPU-hours.", "These runs were for 4 cuts of its faces together."]}}